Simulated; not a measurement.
{"formula": "Na3ScCl6", "space_group": "P2_1/c", "property": "elastic stiffness", "method": {"name": "r²SCAN, from the stresses under strains of about 1% with the atoms relaxed, at 0 K", "program": "dft", "known_error": "In our tests of r²SCAN on semiconductors and insulators without moments, the bulk modulus was typically 6% from the measured one (167 crystals), and the shear modulus 4%, mostly too high (57)."}, "notes": ["The constants are the independent ones, in Voigt's notation, with x along a and y in the plane of a and b.", "The first three moduli are a polycrystal's, as Hill's means of Reuss's and Voigt's bounds, and they give the sound speeds and the Debye temperature. The hydrostatic bulk modulus is a single crystal's, in the limit of zero pressure. The minimum conductivity is Cahill's estimate of what vibrations alone would carry in the same solid fully disordered, at high temperature, and isn't the crystal's.", "An elastically stable crystal can still have unstable vibrations.", "The remaining notes are on the crystal's structure and ground state.", "The gap of a halide in r²SCAN is typically 25 to 35% too narrow, by our tests."], "structure": {"cell": {"a": 6.653, "b": 7.142, "c": 11.884, "beta": 123.66}, "sites": [["Na", "2a", 0, 0, 0], ["Na", "4e", 0.2127, 0.086, 0.7455], ["Sc", "2d", 0.5, 0, 0.5], ["Cl", "4e", 0.1306, 0.1774, 0.4354], ["Cl", "4e", 0.2601, 0.7036, 0.4255], ["Cl", "4e", 0.4037, 0.0531, 0.2665]], "relaxed_in": "r²SCAN", "starting_structure": "a calculated one from the Materials Project"}, "values": {"bulk_modulus_GPa": 24.7, "shear_modulus_GPa": 12.5, "young_modulus_GPa": 32.1, "poisson_ratio": 0.28, "elastically_stable": true, "elastic_constants_GPa": {"C11": 36.9, "C12": 18.9, "C13": 13.3, "C22": 51.5, "C23": 15.0, "C33": 42.4, "C44": 12.4, "C55": 9.1, "C66": 15.8, "C15": -1.3, "C25": -1.7, "C35": 4.4, "C46": -0.8}, "density_g_per_cm3": 2.31, "hydrostatic_bulk_modulus_GPa": 24.3, "bulk_modulus_bounds_GPa": [24.3, 25.0], "shear_modulus_bounds_GPa": [12.0, 13.0], "universal_anisotropy_index": 0.48, "bulk_over_shear_modulus": 1.97, "young_moduli_along_x_y_z_GPa": [28.0, 39.5, 33.2], "linear_compressibilities_along_x_y_z_per_TPa": [17.0, 8.52, 15.6], "longitudinal_sound_speed_km_per_s": 4.23, "transverse_sound_speed_km_per_s": 2.33, "mean_sound_speed_km_per_s": 2.59, "debye_temperature_K": 270, "minimum_lattice_thermal_conductivity_W_per_m_K": 0.6}, "ground_state": {"method": "r²SCAN", "program": "dft", "energy_above_hull_meV_per_atom": 0, "magnetic_order": "none"}, "run_times": {"this_property": ["r²SCAN relaxation in a fixed cell for the elastic constants, 9 runs (20 atoms, 36 k-points): from 9 s (1 step) to 23 s (5 steps) on 16 vCPUs (AMD EPYC), summing to 2.4 min."]}}